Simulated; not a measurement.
{"formula": "BaY(BO3)2", "space_group": "R-3", "property": "a calculation that gave no result", "of": {"calculation": "magnetocrystalline anisotropy", "settings": {"functional": "r2SCAN", "self-consistent": false}}, "method": {"name": "magnetocrystalline anisotropy, for the crystal as relaxed in r²SCAN", "program": "dft"}, "notes": ["The remaining notes are on the crystal's structure and ground state.", "r²SCAN can give a metal moments that are too large, or that the real one lacks, and can choose the wrong order."], "caution": "The crystal's structure or ground state is in some doubt; see the notes after the results.", "structure": {"cell": {"a": 5.284, "c": 17.82}, "sites": [["Ba", "3a", 0, 0, 0], ["Y", "3b", 0, 0, 0.5], ["B", "6c", 0, 0, 0.2426], ["O", "18f", 0.0472, 0.4506, 0.9102]], "relaxed_in": "r²SCAN", "starting_structure": "a calculated one from the Alexandria database"}, "ground_state": {"method": "r²SCAN", "program": "dft", "energy_above_hull_meV_per_atom": 107, "magnetic_order": "ferromagnetic", "kind_of_order_is_decided_in_this_method": false}, "notes_on_the_results": {"notes": ["The anisotropy is not settled, since the spins' response to spin–orbit coupling could not be solved.", "The remaining notes are on the crystal's structure and ground state.", "The magnetic order is undecided, since a rougher run with opposed spins, which are slight within the atomic spheres, ended near or below parallel spins and wasn't followed up.", "The crystal's carriers and moments are those of holes in its anions' p bands. A functional without exact exchange spreads such holes too far, and so can a hybrid on the same symmetric structure. A real crystal would probably trap them, on single anions or in bonds between two, and not be a magnetic metal."]}, "run_times": {"this_calculation": ["r²SCAN single point with force-theorem magnetic anisotropy, stopped by an error (10 atoms, 245 k-points, spin-polarised): 22 s on 16 vCPUs (AMD EPYC)."]}}